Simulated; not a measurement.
{"formula": "Au3ScO6", "space_group": "P-1", "property": "point defect", "of": {"defect": "F on O's site", "site": ["O", "2i", 0.2393, 0.6884, 0.154]}, "method": {"name": "r²SCAN supercell at one k-point, searched from several starting structures in PBEsol, corrected for its size, and set against HSE06's band edges", "program": "VASP 6.6.1, with our DFT code for the band edges and the permittivity, our DFT code for the search for higher spins, and pydefect 0.10.1 for the correction"}, "notes": ["The remaining notes are on the crystal's structure and ground state.", "In our tests on compounds of Rh, Ir, Pd, Pt or Au with oxygen or a halogen, the gap in r²SCAN was typically 30 to 50% narrower than HSE06's, which may itself be too wide."], "caution": "Some of these results are doubtful; see the notes after them.", "values": {"host_band_gap_eV": 2.54, "stable_charges": [1, 0], "further_charges_may_be_stable": true, "transition_levels": [{"charges": "+1/0", "above_valence_band_eV": 1.36, "below_conduction_band_eV": 1.18}], "formation_energy_with_fermi_level_at_valence_band_top_eV": {"+1": 0.59, "0": 1.95}, "formation_energy_with_fermi_level_in_mid_gap_eV": 1.86, "growth_for_these_energies": {"chemical_potentials_from_elements_at_0_K_eV": {"F": -2.73, "O": -0.28}, "in_equilibrium_with": ["elemental Au", "solid Sc₂O₃ from the Materials Project", "solid ScOF from the Materials Project"]}, "unpaired_electrons": {"+1": 0, "0": 1}, "capture_of_a_carrier": {"charge_before": 0, "captures": "hole", "zero_phonon_line_eV": 1.36, "relaxation_energy_eV": null, "mean_phonon_energy_meV": null, "huang_rhys_factor": null, "classical_barrier_to_nonradiative_capture_eV": null, "emission_peak_if_radiative_eV": null, "emission_width_at_300_K_eV": null}}, "structure": {"cell": {"a": 4.367, "b": 5.727, "c": 5.832, "alpha": 67.9, "beta": 87.1, "gamma": 90.82}, "sites": [["Au", "1a", 0, 0, 0], ["Au", "1e", 0.5, 0.5, 0], ["Au", "1f", 0.5, 0, 0.5], ["Sc", "1g", 0, 0.5, 0.5], ["O", "2i", 0.1793, 0.1435, 0.6517], ["O", "2i", 0.2393, 0.6884, 0.154], ["O", "2i", 0.3172, 0.6549, 0.6745]], "relaxed_in": "r²SCAN", "starting_structure": "a guess, made by putting other elements into another crystal's structure, and relaxing or resizing it with learned potentials"}, "ground_state": {"method": "r²SCAN", "program": "our DFT code", "energy_above_hull_meV_per_atom": 0, "magnetic_order": "none"}, "notes_on_the_results": {"notes": ["Charges from +1 to −1 were calculated, in a supercell of 60 atoms whose images lie 9.6 Å apart. There, at one mean-value k-point, away from Γ, VASP relaxed 13 defect structures with PBEsol, and then, with r²SCAN, the best at each charge that the defect held. A relaxation stops, often at its first step in the second functional, once it is predicted to gain under 4 meV more in the first or 8 meV in the second, and that gain is counted. One that runs out of steps may have up to 50 meV left. The size correction (after Kumagai and Oba) uses a static permittivity of 9.4 to 12.9 by axis. Of three sites it is on the one that is lowest at a charge of +1, by 0.02 and 0.07 eV in PBEsol. Its other charges were started only there, and on another site its levels may differ.", "Aligned by the mean electrostatic potential, HSE06's valence-band top lies 0.84 eV below r²SCAN's, and its conduction-band bottom 0.47 eV above r²SCAN's, whose gap is 1.23 eV with the supercell's settings. These values leave out spin–orbit coupling, which narrows the ground state's gap by 0.02 eV. Unless it is said below, a deep level stays put while those edges move, so its depth changes by that edge's shift.", "At a charge of +1, it has 2 Au at 2.07 to 2.10 Å, 1 Sc at 2.31 Å and 1 O at 2.51 Å, where O had 2 Au at 1.99 Å, 1 Sc at 2.11 Å and 1 O at 2.49 Å. At a charge of 0, with one unpaired electron and 66% of the atoms' spin on one Au and one O, it has 2 Au at 2.02 to 2.27 Å and 1 Sc at 2.19 Å, where O had 2 Au at 1.99 Å and 1 Sc at 2.11 Å. At a charge of −1, with two unpaired electrons and 47% of the atoms' spin on two Au, it has 1 Sc at 2.08 Å, 2 Au at 2.15 to 2.23 Å and 1 O at 2.49 Å, where O had 2 Au at 1.99 Å, 1 Sc at 2.11 Å and 1 O at 2.49 Å.", "By these energies the crystal can't form from O₂ at 1000 K and 1 bar (−1.10 eV for O), so the growth that needs the least of that gas is taken, whether or not it is the best.", "Where a closed shell's last filled and first empty orbitals lay close in energy and were at least partly localised, our DFT code relaxed it in r²SCAN both without spin and as a triplet. For the charge of −1, where they lay 0.13 eV apart, the triplet was then relaxed in VASP too, and there it lies 0.01 eV lower than the closed shell, and so takes its place. So the spin at −1 is unsure in r²SCAN. No state with opposed spins and no net moment was sought.", "At a charge of 0 the defect can capture a hole from the valence-band top, which frees 1.36 eV. The energy that the atoms then give to phonons is too sensitive to the small forces that were left on the initial structure, so it isn't given, and nor is what follows from it. Any error in HSE06's gap passes into these energies.", "At a charge of −1 the extra electrons spread widely from each of the search's usual starting structures that settled in PBEsol, whose conduction band lies too low. So four distorted starting structures were relaxed again at a k-point where that band lies 0.17 eV higher. The lowest structure that kept those electrons localised was relaxed in r²SCAN at the usual k-point, and kept them there too.", "At a charge of −1, but for the move of the conduction-band bottom to HSE06's, electrons are bound hardly more deeply than in the perfect crystal, if at all, and may lie on the host. So that charge isn't counted. Whether a charge more negative than 0 is stable isn't known, since that turns on an energy that this method can't give.", "These numbers aren't settled, and are only for information. With the Fermi level at the valence-band top, the formation energy came out at 4.13 eV at a charge of −1. Counted from the valence-band top, the runs put the level (0/−1) at 2.19 eV.", "Each charge's spin was chosen at a k-point that splits degenerate levels, and in PBEsol unless another came close there or a triplet was run as above, so a higher one may be the true one. Only the nearest neighbours are listed, so longer bonds may be left out. HSE06 often makes so wide a gap too narrow, by a few tenths of an eV or, in the widest, by over 2 eV, so levels may lie further from one edge or both than is given, and one just inside the true gap may be missed. The edges' error also passes into the formation energies of charged states, and of those with a shallow or localised carrier."], "on_the_method": {"known_error": "Twenty donors' levels were 0.15 eV from measured ones on average, but the seven deeper than 0.1 eV were 0.4 off and the worst 1.4; formation energies were 0.5 eV off for Schottky and Frenkel pairs, nearly all in halides, and a like calculation of neutral oxygen vacancies was 0.8 eV off."}}, "run_times": {"this_property": ["Our DFT code, r²SCAN single point (10 atoms, 72 k-points): 9 s on 4 vCPUs (AMD EPYC).", "Our DFT code, HSE06 single point with band energies (10 atoms, 120 k-points, bands at 4 k-points): 76 s on 16 vCPUs (AMD EPYC).", "Our DFT code, r²SCAN single point with band energies (10 atoms, 140 k-points, bands at 4 k-points): 14 s on 4 vCPUs (AMD EPYC).", "Our DFT code, r²SCAN DFPT Γ-point phonons, permittivity and Born charges with their ground state (10 atoms, 180 k-points, further k-points of its own for the field's response): 63 s on 16 vCPUs (AMD EPYC).", "pydefect, finite-size charge corrections, 17 runs: 2 s each on 4 vCPUs (AMD EPYC), summing to 34 s.", "Our DFT code, r²SCAN relaxation of a supercell's atoms, to compare its spins, 2 runs (60 atoms, 1 k-point): 3.3 min (5 steps) and 13 min (spin-polarised, 7 steps) on 4 vCPUs (Intel Xeon).", "Its runs, timed or not, include those on the perfect crystal, and any on an element, but not those behind its hull of competing phases."]}}